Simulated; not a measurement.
{"formula": "Rb2KNi2F7", "space_group": "I4/mmm", "property": "refractive index and optical absorption", "method": {"name": "r²SCAN+U by independent particles, moved to HSE06's gap, without excitons, local fields, phonons or spin–orbit coupling", "program": "dft", "known_error": "We have no test on magnets, and in our tests on 54 other crystals with direct gaps over 1.2 eV, it missed the refractive index measured below the gap by 3% on average."}, "notes": ["In a magnet one shift for all transitions is crude, and those within an ion's own shell, which colour many such crystals, are missing.", "The onsets share the error of HSE06's gap. In our tests on 44 magnetic insulators of 3d metals, HSE06 missed the measured gap, mostly an edge of absorption, by 0.7 eV on average, and was usually too wide.", "The remaining notes are on the crystal's structure and ground state.", "In our tests on five chlorides and bromides, the gap in r²SCAN with a U was up to 1.5 eV too narrow. We have tested no fluoride, whose gap may be several eV too narrow.", "r²SCAN+U can choose the wrong magnetic order, or give one to a crystal that really has none."], "structure": {"cell": {"a": 4.057, "c": 21.719}, "sites": [["Rb", "4e", 0, 0, 0.184], ["K", "2a", 0, 0, 0], ["Ni", "4e", 0, 0, 0.4075], ["F", "2b", 0, 0, 0.5], ["F", "4e", 0, 0, 0.3154], ["F", "8g", 0, 0.5, 0.0908]], "relaxed_in": "r²SCAN+U (U = 2.4 eV on Ni)", "starting_structure": "a calculated one from the Alexandria database"}, "values": {"refractive_index_at_long_wavelengths": 1.51, "electronic_permittivity": 2.27, "refractive_index_at_589_nm": 1.52, "refractive_index_at_589_nm_by_polarisation": {"across c": 1.52, "along c": 1.51}, "birefringence_at_long_wavelengths": 0.002, "birefringence_at_589_nm": 0.002, "abbe_number": 74, "onset_of_direct_absorption_at_1_per_μm_eV": 6.49, "onset_above_band_gap_eV": 0.23, "onset_of_direct_absorption_at_10_per_μm_eV": 6.65, "direct_absorption_at_589_nm_per_μm": 0, "efficiency_of_an_ideal_solar_cell_0.5_μm_thick_by_direct_absorption_percent": 0.0}, "ground_state": {"method": "r²SCAN+U", "program": "dft", "energy_above_hull_meV_per_atom": 0, "magnetic_order": "antiferromagnetic"}, "notes_on_the_results": {"notes": ["Every transition is moved up by 1.09 eV, which makes the least direct gap 6.29 eV, as in HSE06. The band gap in HSE06 is 6.26 eV, and without phonons nothing is absorbed between the two.", "The transition across r²SCAN+U's least direct gap is forbidden or nearly so: its Kane energy 2|p|²/m is under 0.01 eV. No transition at that point up to 3.0 eV higher has a mean Kane energy of 1 eV.", "Some polarisation reaches 1 per μm at 6.47 eV, and at 6.57 eV all of them do, a spread of 0.10 eV. By axis, it is first reached at 6.47 eV across c and 6.57 eV along c.", "Up to 13 eV, the mean ε₂, smoothed by 0.1 eV, has peaks of 1.5 at 7.0 eV, 0.97 at 8.8 eV, 1.0 at 9.8 eV and 1.3 at 11.1 eV."]}, "run_times": {"this_property": ["HSE06 single point with band energies (24 atoms, 20 k-points, bands at 4 k-points, spin-polarised): 78 s on 16 vCPUs (Intel Xeon).", "r²SCAN+U single point with independent-particle optics (24 atoms, 128 k-points, 32-point k-mesh for the optics, 207 bands, k·p interpolation between the k-points, spin-polarised): 43 s on 16 vCPUs (AMD EPYC).", "r²SCAN+U single point with independent-particle optics (24 atoms, 128 k-points, 1 k-point for the optics, 67 empty bands, spin-polarised): 40 s on 16 vCPUs (AMD EPYC).", "Together these used 43 vCPU-minutes."]}}